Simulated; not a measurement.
{"material": "Mg₀.₁₂₅Cd₀.₁₈₇₅Zn₀.₆₈₇₅O/Mg₀.₂₅Cd₀.₀₆₂₅Zn₀.₆₈₇₅O on Cd₀.₁₈₇₅Zn₀.₈₁₂₅O(0001)", "family": "junctions of wurtzite nitrides and oxides", "design": {"substrate": "Cd0.1875Zn0.8125O", "face": "0001", "first": "Mg0.125Cd0.1875Zn0.6875O", "second": "Mg0.25Cd0.0625Zn0.6875O"}, "junction": "Mg₀.₁₂₅Cd₀.₁₈₇₅Zn₀.₆₈₇₅O/Mg₀.₂₅Cd₀.₀₆₂₅Zn₀.₆₈₇₅O on Cd₀.₁₈₇₅Zn₀.₈₁₂₅O(0001)", "substrate": "Cd0.1875Zn0.8125O", "face": "0001", "method": "VASP. Each layer is strained to the substrate's lattice and relaxed in r²SCAN+rVV10. Its band edges are HSE06's, plus the shift that spin–orbit coupling gives the valence edge in r²SCAN. A superlattice of the two, relaxed in r²SCAN, lines them up. An alloy's conduction edge is the centre of its lowest unfolded valley.", "check_against_measurements": {"summary": "Against ten measured wurtzite junctions, all with GaN or ZnO as one side, changes in the barrier for holes were worse than predicting none. That comes from ScAlN on GaN, which missed a second-hand value (Jin et al., 2020, as quoted by Lonergan et al., 2026) by 0.79 eV. Our DFT code gives the same barrier within 0.01, and the cause is unchecked. Scandium was left out of these rules after that was seen. The other nine missed by 0.07 on average, where their measured barriers average only 0.11 and none is over 0.25, so they miss the bar too. Of four barriers for electrons, two came out at about half the measured value, and one at over twice it. Larger barriers are unchecked, and the gaps weren't scored.", "properties": {"barrier for electrons": {"bar": "missed, with only four measured junctions against the six needed, which were 0.18 eV off on barriers that average 0.33", "least_change_taken_as_resolved": "0.35 eV"}, "barrier for holes": {"bar": "missed, with an error in a change of 0.25 eV, or 0.09 without one junction with scandium, where predicting no change has 0.17 and the bar is half of that", "least_change_taken_as_resolved": "0.35 eV"}}, "failed": {"barrier for holes, counting one junction with scandium, which was then left out of the family": "an error in a change of 0.25 eV, against a bar of 0.09 and 0.17 for predicting no change"}}, "limits": "The atoms are at rest and the interfaces abrupt. Each layer is taken as coherent and uniform, whether or not it could be grown so. This method's gaps are mostly too small, by up to about 0.3 eV in cubic III–V compounds, 0.5 in cubic II–VI ones and 0.9 in ZnO, so it can close a narrow gap that is really open. On this polar face the layers' polarisation gives them fields. The barriers are the steps at the interfaces, without those. An alloy's small cell can split its top valence bands without any strain, which lifts its valence edge. The small cell also mixes the valleys, so the conduction edge can lie 0.3 eV above the cell's lowest level, and is then uncertain by about 0.1. The line-up is the mean over two cuts of the alloy's cell, of which the first is shown.", "definition": "A barrier is the step in energy that a carrier meets in passing from the first layer into the second, as the mean of the superlattice's two interfaces. For electrons it is the second layer's conduction edge less the first's, and for holes the first layer's valence edge less the second's.", "barriers_eV": {"HSE06": {"electrons": 0.431, "holes": 0.181}, "HSE06 with spin–orbit coupling": {"electrons": 0.431, "holes": 0.174}}, "alignment_as_calculated": "of type I, with both carriers in the first layer, though its smaller barrier is near enough to zero for the method's error to change the type", "fields_along_0001_in_the_superlattices_layers_MV_per_cm": [-2.8, 1.8], "first_layer": {"material": "Mg0.125Cd0.1875Zn0.6875O", "cell": "one special quasirandom structure of 32 atoms", "unstrained_a_by_Vegards_law_A": 3.298, "mean_strain_in_plane_percent": -0.03, "strain_along_growth_axis_percent": -0.56, "mean_tensile_stress_in_plane_GPa": -0.6, "mean_bond_lengths_A": {"Cd–O": 2.163, "Mg–O": 1.967, "Zn–O": 1.98}, "band_gap_eV": {"HSE06": 2.291, "HSE06 with spin–orbit coupling": 2.283}, "HSE06_valleys_above_conduction_edge_eV": {"Γ": [0.0], "U": [4.65, 4.65, 4.69], "M": [5.03, 5.04, 5.02], "K": [6.38]}, "r2SCAN_splitting_of_top_two_valence_bands_by_strain_and_the_cells_low_symmetry_eV": 0.046, "structure_before_relaxing": {"cell_A": [[6.594, 0.0, 0.0], [-3.297, 5.711, 0.0], [0.0, 0.0, 10.658]], "symbols": ["Zn", "O", "Zn", "O", "Cd", "O", "Zn", "O", "Zn", "O", "Zn", "O", "Zn", "O", "Cd", "O", "Zn", "O", "Zn", "O", "Mg", "O", "Zn", "O", "Cd", "O", "Zn", "O", "Mg", "O", "Zn", "O"], "positions_A": [[-0.0, 1.904, 1.332], [-0.0, 1.904, 3.331], [1.648, 0.952, 3.997], [1.648, 0.952, 0.666], [-0.0, 1.904, 6.661], [-0.0, 1.904, 8.66], [1.648, 0.952, 9.326], [1.648, 0.952, 5.995], [-1.648, 4.759, 1.332], [-1.648, 4.759, 3.331], [-0.0, 3.807, 3.997], [-0.0, 3.807, 0.666], [-1.648, 4.759, 6.661], [-1.648, 4.759, 8.66], [-0.0, 3.807, 9.326], [-0.0, 3.807, 5.995], [3.297, 1.904, 1.332], [3.297, 1.904, 3.331], [4.946, 0.952, 3.997], [4.946, 0.952, 0.666], [3.297, 1.904, 6.661], [3.297, 1.904, 8.66], [4.946, 0.952, 9.326], [4.946, 0.952, 5.995], [1.648, 4.759, 1.332], [1.648, 4.759, 3.331], [3.297, 3.807, 3.997], [3.297, 3.807, 0.666], [1.648, 4.759, 6.661], [1.648, 4.759, 8.66], [3.297, 3.807, 9.326], [3.297, 3.807, 5.995]]}, "structure_after_relaxing": {"cell_A": [[6.594, 0.0, 0.0], [-3.297, 5.711, 0.0], [0.0, 0.0, 10.597]], "symbols": ["Zn", "O", "Zn", "O", "Cd", "O", "Zn", "O", "Zn", "O", "Zn", "O", "Zn", "O", "Cd", "O", "Zn", "O", "Zn", "O", "Mg", "O", "Zn", "O", "Cd", "O", "Zn", "O", "Mg", "O", "Zn", "O"], "positions_A": [[-0.007, 1.859, 1.345], [-0.016, 1.885, 3.354], [1.66, 0.945, 3.895], [1.657, 0.932, 0.73], [0.02, 1.881, 6.6], [0.022, 1.788, 8.772], [1.683, 0.945, 9.327], [1.791, 0.904, 5.852], [-1.68, 4.749, 1.354], [-1.691, 4.745, 3.334], [-0.05, 3.798, 3.954], [-0.092, 3.742, 0.87], [-1.678, 4.785, 6.538], [-1.766, 4.867, 8.514], [-0.007, 3.877, 9.294], [-0.018, 3.937, 5.933], [3.304, 1.908, 1.291], [3.294, 1.918, 3.278], [4.912, 0.977, 3.973], [4.939, 1.058, 0.626], [3.292, 1.896, 6.608], [3.281, 1.894, 8.599], [4.921, 0.957, 9.248], [4.816, 0.921, 5.926], [1.734, 4.754, 1.405], [1.656, 4.743, 3.58], [3.322, 3.765, 4.029], [3.435, 3.728, 0.547], [1.656, 4.78, 6.507], [1.763, 4.844, 8.497], [3.303, 3.811, 9.169], [3.292, 3.776, 6.004]]}}, "second_layer": {"material": "Mg0.25Cd0.0625Zn0.6875O", "cell": "one special quasirandom structure of 32 atoms", "unstrained_a_by_Vegards_law_A": 3.253, "mean_strain_in_plane_percent": 1.35, "strain_along_growth_axis_percent": -1.96, "mean_tensile_stress_in_plane_GPa": 2.1, "mean_bond_lengths_A": {"Cd–O": 2.161, "Mg–O": 1.971, "Zn–O": 1.985}, "band_gap_eV": {"HSE06": 2.903, "HSE06 with spin–orbit coupling": 2.888}, "HSE06_valleys_above_conduction_edge_eV": {"Γ": [0.0], "U": [4.59, 4.52, 4.59], "M": [5.04, 4.96, 5.06], "K": [6.34]}, "r2SCAN_splitting_of_top_two_valence_bands_by_strain_and_the_cells_low_symmetry_eV": 0.037, "structure_before_relaxing": {"cell_A": [[6.594, 0.0, 0.0], [-3.297, 5.711, 0.0], [0.0, 0.0, 10.414]], "symbols": ["Mg", "O", "Zn", "O", "Zn", "O", "Cd", "O", "Zn", "O", "Zn", "O", "Mg", "O", "Zn", "O", "Zn", "O", "Zn", "O", "Zn", "O", "Mg", "O", "Zn", "O", "Zn", "O", "Mg", "O", "Zn", "O"], "positions_A": [[-0.0, 1.904, 1.302], [-0.0, 1.904, 3.254], [1.648, 0.952, 3.905], [1.648, 0.952, 0.651], [-0.0, 1.904, 6.509], [-0.0, 1.904, 8.461], [1.648, 0.952, 9.112], [1.648, 0.952, 5.858], [-1.648, 4.759, 1.302], [-1.648, 4.759, 3.254], [-0.0, 3.807, 3.905], [-0.0, 3.807, 0.651], [-1.648, 4.759, 6.509], [-1.648, 4.759, 8.461], [-0.0, 3.807, 9.112], [-0.0, 3.807, 5.858], [3.297, 1.904, 1.302], [3.297, 1.904, 3.254], [4.946, 0.952, 3.905], [4.946, 0.952, 0.651], [3.297, 1.904, 6.509], [3.297, 1.904, 8.461], [4.946, 0.952, 9.112], [4.946, 0.952, 5.858], [1.648, 4.759, 1.302], [1.648, 4.759, 3.254], [3.297, 3.807, 3.905], [3.297, 3.807, 0.651], [1.648, 4.759, 6.509], [1.648, 4.759, 8.461], [3.297, 3.807, 9.112], [3.297, 3.807, 5.858]]}, "structure_after_relaxing": {"cell_A": [[6.594, 0.0, 0.0], [-3.297, 5.711, 0.0], [0.0, 0.0, 10.293]], "symbols": ["Mg", "O", "Zn", "O", "Zn", "O", "Cd", "O", "Zn", "O", "Zn", "O", "Mg", "O", "Zn", "O", "Zn", "O", "Zn", "O", "Zn", "O", "Mg", "O", "Zn", "O", "Zn", "O", "Mg", "O", "Zn", "O"], "positions_A": [[-0.015, 1.915, 1.297], [-0.012, 1.908, 3.265], [1.643, 0.963, 3.828], [1.65, 0.955, 0.886], [-0.008, 1.921, 6.357], [-0.121, 1.967, 8.339], [1.655, 0.936, 8.98], [1.644, 0.935, 5.833], [-1.634, 4.738, 1.309], [-1.648, 4.75, 3.303], [0.017, 3.804, 3.832], [0.003, 3.802, 0.685], [-1.656, 4.716, 6.325], [-1.65, 4.609, 8.288], [0.005, 3.813, 8.973], [0.015, 3.816, 5.804], [3.335, 1.904, 1.298], [3.307, 1.905, 3.284], [4.95, 0.951, 3.851], [4.962, 0.965, 0.653], [3.3, 1.923, 6.343], [3.41, 1.977, 8.32], [4.932, 0.96, 8.958], [4.945, 0.925, 5.828], [1.647, 4.776, 1.242], [1.646, 4.769, 3.233], [3.279, 3.808, 3.824], [3.306, 3.808, 0.686], [1.642, 4.743, 6.401], [1.645, 4.775, 8.39], [3.287, 3.813, 8.975], [3.27, 3.819, 5.799]]}}, "superlattice_before_relaxing": {"cell_A": [[6.594, 0.0, 0.0], [-3.297, 5.711, 0.0], [0.0, 0.0, 31.334]], "symbols": ["Zn", "O", "Zn", "O", "Cd", "O", "Zn", "O", "Zn", "O", "Zn", "O", "Zn", "O", "Cd", "O", "Zn", "O", "Zn", "O", "Mg", "O", "Zn", "O", "Cd", "O", "Zn", "O", "Mg", "O", "Zn", "O", "Zn", "O", "Zn", "O", "Zn", "O", "Zn", "O", "Zn", "O", "Zn", "O", "Cd", "O", "Zn", "O", "Mg", "O", "Zn", "O", "Zn", "O", "Cd", "O", "Zn", "O", "Zn", "O", "Mg", "O", "Zn", "O", "Zn", "O", "Zn", "O", "Zn", "O", "Mg", "O", "Zn", "O", "Zn", "O", "Mg", "O", "Zn", "O", "Mg", "O", "Zn", "O", "Zn", "O", "Zn", "O", "Zn", "O", "Zn", "O", "Zn", "O", "Zn", "O"], "positions_A": [[-0.007, 1.859, 1.345], [-0.016, 1.885, 3.354], [1.66, 0.945, 3.895], [1.657, 0.932, 0.73], [0.02, 1.881, 6.6], [0.022, 1.788, 8.772], [1.683, 0.945, 9.327], [1.791, 0.904, 5.852], [-1.68, 4.749, 1.354], [-1.691, 4.745, 3.334], [-0.05, 3.798, 3.954], [-0.092, 3.742, 0.87], [-1.678, 4.785, 6.538], [-1.766, 4.867, 8.514], [-0.007, 3.877, 9.294], [-0.018, 3.937, 5.933], [3.304, 1.908, 1.291], [3.294, 1.918, 3.278], [4.912, 0.977, 3.973], [4.939, 1.058, 0.626], [3.292, 1.896, 6.608], [3.281, 1.894, 8.599], [4.921, 0.957, 9.248], [4.816, 0.921, 5.926], [1.734, 4.754, 1.405], [1.656, 4.743, 3.58], [3.322, 3.765, 4.029], [3.435, 3.728, 0.547], [1.656, 4.78, 6.507], [1.763, 4.844, 8.497], [3.303, 3.811, 9.169], [3.292, 3.776, 6.004], [-0.007, 1.859, 11.942], [-0.016, 1.885, 13.951], [1.66, 0.945, 14.492], [1.657, 0.932, 11.327], [-1.68, 4.749, 11.95], [-1.691, 4.745, 13.931], [-0.05, 3.798, 14.551], [-0.092, 3.742, 11.467], [3.304, 1.908, 11.888], [3.294, 1.918, 13.874], [4.912, 0.977, 14.57], [4.939, 1.058, 11.222], [1.734, 4.754, 12.002], [1.656, 4.743, 14.176], [3.322, 3.765, 14.626], [3.435, 3.728, 11.144], [-0.015, 1.915, 17.192], [-0.012, 1.908, 19.16], [1.643, 0.963, 19.723], [1.65, 0.955, 16.781], [-0.008, 1.921, 22.252], [-0.121, 1.967, 24.234], [1.655, 0.936, 24.875], [1.644, 0.935, 21.729], [-1.634, 4.738, 17.205], [-1.648, 4.75, 19.198], [0.017, 3.804, 19.727], [0.003, 3.802, 16.58], [-1.656, 4.716, 22.22], [-1.65, 4.609, 24.184], [0.005, 3.813, 24.868], [0.015, 3.816, 21.7], [3.335, 1.904, 17.193], [3.307, 1.905, 19.179], [4.95, 0.951, 19.746], [4.962, 0.965, 16.548], [3.3, 1.923, 22.239], [3.41, 1.977, 24.215], [4.932, 0.96, 24.853], [4.945, 0.925, 21.723], [1.647, 4.776, 17.137], [1.646, 4.769, 19.129], [3.279, 3.808, 19.719], [3.306, 3.808, 16.582], [1.642, 4.743, 22.296], [1.645, 4.775, 24.286], [3.287, 3.813, 24.87], [3.27, 3.819, 21.694], [-0.015, 1.915, 27.484], [-0.012, 1.908, 29.452], [1.643, 0.963, 30.015], [1.65, 0.955, 27.074], [-1.634, 4.738, 27.497], [-1.648, 4.75, 29.49], [0.017, 3.804, 30.019], [0.003, 3.802, 26.872], [3.335, 1.904, 27.486], [3.307, 1.905, 29.472], [4.95, 0.951, 30.039], [4.962, 0.965, 26.841], [1.647, 4.776, 27.43], [1.646, 4.769, 29.421], [3.279, 3.808, 30.012], [3.306, 3.808, 26.874]]}, "superlattice_after_relaxing": {"cell_A": [[6.594, 0.0, 0.0], [-3.297, 5.711, 0.0], [0.0, 0.0, 31.334]], "symbols": ["Zn", "O", "Zn", "O", "Cd", "O", "Zn", "O", "Zn", "O", "Zn", "O", "Zn", "O", "Cd", "O", "Zn", "O", "Zn", "O", "Mg", "O", "Zn", "O", "Cd", "O", "Zn", "O", "Mg", "O", "Zn", "O", "Zn", "O", "Zn", "O", "Zn", "O", "Zn", "O", "Zn", "O", "Zn", "O", "Cd", "O", "Zn", "O", "Mg", "O", "Zn", "O", "Zn", "O", "Cd", "O", "Zn", "O", "Zn", "O", "Mg", "O", "Zn", "O", "Zn", "O", "Zn", "O", "Zn", "O", "Mg", "O", "Zn", "O", "Zn", "O", "Mg", "O", "Zn", "O", "Mg", "O", "Zn", "O", "Zn", "O", "Zn", "O", "Zn", "O", "Zn", "O", "Zn", "O", "Zn", "O"], "positions_A": [[0.005, 1.912, 1.356], [0.001, 1.923, 3.37], [1.669, 0.956, 3.903], [1.645, 0.958, 0.745], [0.031, 1.891, 6.617], [0.018, 1.798, 8.798], [1.684, 0.958, 9.332], [1.799, 0.913, 5.869], [-1.647, 4.762, 1.324], [-1.65, 4.759, 3.325], [-0.028, 3.823, 4.001], [-0.104, 3.746, 0.681], [-1.672, 4.795, 6.553], [-1.769, 4.876, 8.537], [-0.006, 3.889, 9.303], [0.0, 3.954, 5.978], [3.299, 1.909, 1.317], [3.304, 1.928, 3.311], [4.93, 0.994, 3.973], [4.957, 1.084, 0.684], [3.305, 1.908, 6.6], [3.283, 1.904, 8.6], [4.916, 0.964, 9.262], [4.831, 0.93, 5.937], [1.666, 4.756, 1.39], [1.668, 4.76, 3.58], [3.345, 3.791, 4.01], [3.418, 3.745, 0.656], [1.678, 4.796, 6.518], [1.77, 4.851, 8.514], [3.305, 3.814, 9.189], [3.304, 3.79, 6.004], [-0.016, 1.86, 11.947], [-0.025, 1.868, 13.963], [1.641, 0.941, 14.551], [1.653, 0.937, 11.346], [-1.685, 4.758, 11.976], [-1.692, 4.746, 13.971], [-0.058, 3.772, 14.574], [-0.103, 3.745, 11.485], [3.294, 1.909, 11.924], [3.281, 1.9, 13.93], [4.913, 0.967, 14.602], [4.923, 1.064, 11.244], [1.721, 4.759, 12.015], [1.631, 4.739, 14.198], [3.303, 3.769, 14.634], [3.428, 3.729, 11.179], [-0.008, 1.881, 17.142], [0.004, 1.882, 19.108], [1.64, 0.951, 19.743], [1.628, 0.94, 16.54], [-0.015, 1.909, 22.247], [-0.123, 1.963, 24.223], [1.661, 0.934, 24.853], [1.649, 0.921, 21.733], [-1.649, 4.758, 17.156], [-1.647, 4.758, 19.146], [0.008, 3.782, 19.69], [-0.034, 3.767, 16.567], [-1.647, 4.699, 22.219], [-1.645, 4.599, 24.174], [0.013, 3.81, 24.871], [0.016, 3.801, 21.665], [3.273, 1.864, 17.16], [3.288, 1.882, 19.141], [4.949, 0.935, 19.702], [4.937, 0.957, 16.581], [3.318, 1.912, 22.23], [3.431, 1.967, 24.205], [4.944, 0.946, 24.864], [4.951, 0.906, 21.681], [1.616, 4.745, 17.101], [1.641, 4.748, 19.096], [3.285, 3.796, 19.679], [3.297, 3.778, 16.606], [1.651, 4.722, 22.267], [1.652, 4.769, 24.257], [3.291, 3.805, 24.871], [3.285, 3.806, 21.659], [-0.007, 1.916, 27.496], [0.005, 1.91, 29.454], [1.646, 0.96, 30.062], [1.647, 0.962, 27.045], [-1.632, 4.749, 27.487], [-1.641, 4.768, 29.47], [-0.006, 3.802, 30.048], [0.011, 3.802, 26.873], [3.329, 1.901, 27.487], [3.301, 1.902, 29.47], [4.958, 0.975, 30.051], [4.969, 0.962, 26.848], [1.648, 4.776, 27.466], [1.651, 4.769, 29.471], [3.31, 3.807, 30.024], [3.303, 3.811, 26.873]]}, "run_times": ["r²SCAN+rVV10 relaxation of a strained layer in VASP, 2 runs (32 atoms): 2,666 to 3,960 s each on 16 vCPUs (AMD EPYC, Intel Xeon).", "r²SCAN and HSE06 levels of a strained layer in VASP, 2 runs (32 atoms): 2,475 to 6,565 s each on 16 vCPUs (Intel Xeon).", "r²SCAN levels of a strained layer, without and with spin–orbit coupling, in VASP, 2 runs (32 atoms): 856 to 1,412 s each on 16 vCPUs (AMD EPYC).", "r²SCAN relaxation of the superlattice in VASP, 2 runs (96 atoms): 2,029 to 4,277 s each on 60 vCPUs (AMD EPYC, Intel Xeon)."]}